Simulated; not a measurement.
{"formula": "AgAsS", "space_group": "Pnma", "property": "relaxed structure and formation energy", "method": {"name": "r²SCAN", "program": "dft", "known_error": "On compounds other than oxides and halides in our tests, it missed measured formation enthalpies by 0.06 eV per atom and volumes by 1.6% on average. Its competing phases and elements may have used any of our builds. Put on one zero, their energies agreed within 0.13 meV per atom in nine of ten, but about one magnetic run in fifty ended in another state."}, "notes": ["A learned potential took the relaxation's first steps, and DFT finished it. No distortion of lower symmetry was looked for, except any that an order of spins or orbitals brings, so the crystal may be unstable against one.", "The hull is built from a list of measured and predicted phases of these elements, in the same method. Most of those were relaxed by a learned potential and then loosely by DFT, which in a few left the potential's cell as it was.", "In our tests the cohesive energies of 22 transition metals missed by 0.4 eV per atom on average, and a compound carries its elements' errors in proportion.", "The formation energy is relative to fcc Ag, black As (not its usual form) and orthorhombic S₈.", "Our list of phases has no other structure of this formula, so none was compared.", "The relaxed crystal is itself among the listed phases, one from the Materials Project.", "r²SCAN puts Cu's and Ag's filled d levels too high, so such a compound's gap is typically 0.6 to 1.1 eV too narrow, and can close."], "caution": "Some of these results are doubtful; see the notes after them.", "values": {"formation_energy_eV_per_atom": -0.121, "energy_above_hull_meV_per_atom": 17, "cohesive_energy_eV_per_atom": 3.02, "band_gap_eV": 0.11, "gap_is_direct": false, "least_direct_gap_eV": 0.21, "density_g_per_cm3": 5.08, "volume_Å3_per_atom": 23.42, "magnetic_order": "none", "dimensions_of_bonding": 3, "is_polar": false, "nearest_neighbours_Å": {"As–S": 2.22, "Ag–S": 2.53}, "neighbours": {"Ag": "3 S (1 at 2.53 and 2 at 2.55 Å) and 1 As at 2.59 Å [AgS₃As tetrahedron, angles 98 to 115°]", "As": "1 S at 2.22 Å, 2 As at 2.54 Å and 1 Ag at 2.59 Å", "S": "1 As at 2.22 Å and 3 Ag (1 at 2.53 and 2 at 2.55 Å)"}, "shortest_distances_of_other_pairs_Å": {"Ag–Ag": 3.86}, "lowest_mixture_of_other_formulas": [{"formula": "Ag2AsS2", "space_group": "Pc", "share_of_atoms": 0.833, "formation_energy_eV_per_atom": -0.164, "structure_is_from": "the Materials Project"}, {"formula": "As", "share_of_atoms": 0.167}], "energy_above_that_mixture_meV_per_atom": 17}, "structure": {"cell": {"a": 12.029, "b": 3.863, "c": 6.048}, "sites": [["Ag", "4c", 0.1651, 0.25, 0.066], ["As", "4c", 0.0105, 0.25, 0.3648], ["S", "4c", 0.3431, 0.25, 0.2902]], "relaxed_in": "r²SCAN", "before_relaxation": {"source": "a calculated one from the Materials Project", "space_group": "Pnma", "cell": {"a": 12.12, "b": 3.969, "c": 6.083}, "sites": [["Ag", "4c", 0.1685, 0.25, 0.0659], ["As", "4c", 0.0112, 0.25, 0.3646], ["S", "4c", 0.3442, 0.25, 0.2973]]}}, "notes_on_the_results": {"notes": ["With a gap as narrow as this crystal's, r²SCAN can put the wrong valley lowest, as it does in Ge.", "Through its 3 S, Ag shares corners with 6 Ag (Ag–S–Ag 98 to 108°). That count leaves out As.", "No moments survive from a start with parallel spins.", "The band gap is indirect, from Γ to a point near k = (0, 0, 0.21). At their nearest, the two edges' k-points lie 0.21 Å⁻¹ apart. The least direct gap lies at Γ. Here k is in the reciprocal axes of the conventional cell."]}, "run_times": {"relaxation_and_ground_state": ["The learned potential PET-MAD, first guess at the structure, which DFT may not use (12 atoms): 9 s on 4 vCPUs (Intel Xeon).", "r²SCAN single point, 5 runs (12 atoms): from 8 s (40 k-points, light settings) to 22 s (192 k-points) on 4 vCPUs (AMD EPYC), summing to 72 s.", "r²SCAN relaxation (12 atoms, 140 k-points, 8 steps): 14 s on 16 vCPUs (AMD EPYC).", "r²SCAN single point with band energies (12 atoms, 80 k-points, bands at 119 k-points): 13 s on 16 vCPUs (AMD EPYC).", "r²SCAN single point with band energies, 3 runs (12 atoms, 80 k-points): from 9 s (bands at 14 k-points) to 10 s (bands at 18 k-points) on 4 vCPUs (AMD EPYC), summing to 28 s.", "Together these used 14 vCPU-minutes."]}}